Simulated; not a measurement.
{"formula": "SrLa5Zn4", "space_group": "P4/mmm", "property": "Bader charges", "method": {"name": "r²SCAN, with Bader's analysis of the density", "program": "our DFT code", "known_error": "In our tests on over 100 crystals, our DFT code's and VASP's mean charges of an element differed by 0.01 e in the median, and by about 0.3 e at most, in perchlorates, where our DFT code's match a calculation with all the electrons."}, "notes": ["Sites are numbered by element in the order of the structure's list, and are given only where an element's atoms differ by 0.05 e or more.", "A Bader charge is not an oxidation state: in a salt it's usually smaller, and in an alloy it also counts how the atoms share the space.", "Our own script averages the atoms' charges, and gives any maximum of the density on a bond between two like atoms of a non-metal or metalloid to those atoms.", "The remaining notes are on the crystal's structure and ground state.", "r²SCAN can give a metal moments that are too large, or that the real one lacks, and can choose the wrong order."], "caution": "Some of these results are doubtful; see the notes after them.", "values": {"mean_charges_e": null}, "structure": {"cell": {"a": 3.807, "c": 21.016}, "sites": [["Sr", "1a", 0, 0, 0], ["La", "1d", 0.5, 0.5, 0.5], ["La", "2h", 0.5, 0.5, 0.156], ["La", "2h", 0.5, 0.5, 0.3238], ["Zn", "2g", 0, 0, 0.2367], ["Zn", "2g", 0, 0, 0.4112]], "relaxed_in": "r²SCAN", "starting_structure": "a calculated one from the Alexandria database"}, "ground_state": {"method": "r²SCAN", "program": "our DFT code", "energy_above_hull_meV_per_atom": 30, "magnetic_order": "ferrimagnetic"}, "notes_on_the_results": {"notes": ["A run for this analysis departs from the ground state's: a moment differs by 1.06 μB. So one of the two isn't converged, or they are in different states. For that reason its figures, which follow, don't count as the crystal's values.", "Bader charges, in e, as each element's mean: Sr +0.80, La +0.80 and Zn −1.21.", "Where an element's atoms differ, their charges by site are: La1 +1.13, La2 +0.33, La3 +1.11, Zn1 −1.28 and Zn2 −1.13.", "The atoms' regions have mean volumes, in Å³, of: Sr 31.7, La 32.0 and Zn 28.2."]}, "run_times": {"this_property": ["Our DFT code, r²SCAN single point with Bader charges (10 atoms, 324 k-points, spin-polarised): 9.3 min on 16 vCPUs (AMD EPYC)."]}}